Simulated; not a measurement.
{"formula": "ZnGa2O4", "space_group": "Fd-3m", "property": "the elastic constants, and the bulk, shear and Young's moduli, in HSE06", "method": {"name": "small strains in HSE06, starting from the crystal as relaxed in HSE06", "program": "dft", "run_in": "HSE06", "as_run": ["The DFT code strained the relaxed crystal in HSE06. Its stresses are corrected for a coarse k-mesh by runs of r²SCAN."], "in_general": "The crystal is relaxed in HSE06, with D3 dispersion if its ground state is in HSE06+D3 or has layers, chains or molecules, and strained slightly along each independent direction, in its magnetic order. Each cell's atoms are relaxed on a coarse k-mesh, and r²SCAN's change of stress on a fine one corrects for that, except in magnetic, correlated or nearly gapless insulators. The moduli are Hill's means at 0 K. The DFT code relaxes the crystal and each strained cell's atoms, and gives the stresses. Our own scripts combine them and fit the constants."}, "notes": ["The DFT code strained the relaxed crystal in HSE06. Its stresses are corrected for a coarse k-mesh by runs of r²SCAN."], "structure": {"origin_choice": 2, "cell": {"a": 8.336}, "sites": [["Zn", "8a", 0.125, 0.125, 0.125], ["Ga", "16d", 0.5, 0.5, 0.5], ["O", "32e", 0.2619, 0.2619, 0.2619]], "relaxed_in": "HSE06", "starting_structure": "a calculated one from the Materials Project"}, "values": {"bulk_modulus_in_HSE06_in_GPa": 196, "shear_modulus_in_HSE06_in_GPa": 89, "Young's_modulus_in_HSE06_in_GPa": 232}, "notes_on_the_results": {"notes": ["Elastic constants in GPa (atoms relaxed under strains of about 1%): C₁₁ = 271, C₁₂ = 159, C₄₄ = 121.", "A polycrystal, by Hill's mean: bulk modulus 196 GPa, shear modulus 88.9 GPa, Young's modulus 232 GPa, Poisson's ratio 0.30.", "Held at the hybrid's lattice and not its own, and with its atoms relaxed, r²SCAN gives a bulk modulus of 195 GPa and a shear modulus of 87.1 GPa."]}, "run_times": {"this_calculation": ["r²SCAN relaxation in a fixed cell for the elastic constants (14 atoms, 5×5×5 k-mesh, 3 steps): 8 s on 4 vCPUs (Intel Xeon).", "r²SCAN relaxation in a fixed cell for the elastic constants, 2 runs (14 atoms, 5×5×5 k-mesh, 5 steps): 29 to 54 s each on 16 vCPUs (Intel Xeon).", "HSE06 relaxation in a fixed cell for the elastic constants, 2 runs (14 atoms, 3×3×3 k-mesh, 3 steps): 33 to 63 s each on 16 vCPUs (Intel Xeon).", "r²SCAN single point for the elastic constants, 4 runs (14 atoms): from 3 s (3×3×3 k-mesh) to 6 s (5×5×5 k-mesh) on 4 vCPUs (Intel Xeon), summing to 18 s.", "Together these used 49 vCPU-minutes."]}}